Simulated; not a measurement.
{"formula": "BaZnGa2Si", "space_group": "Imm2", "property": "surface energy and work function", "of": {"face": "(0 0 1)", "terminations": ["half a plane of Ba, with Si at 1.27 Å beneath it as cut", "half a plane of Ba, with Ga at 1.26 Å beneath it as cut"]}, "method": {"name": "r²SCAN on a slab", "program": "dft", "known_error": "In our r²SCAN tests, work functions were 0.2 eV too low on average and up to 0.7 (37 faces of 16 crystals), and five elements' mean surface energies within 21% of measurement; compounds' are untested."}, "notes": ["The surface stress is rough: in our test on one face of a metal, it went from 0.8 to 1.9 N/m with the mesh and the thickness.", "The cut leaves half of one plane on each side, and a face that ends in a whole plane can have very different values.", "The cut breaks 19.4 Ba–Ga (3.45 Å), 9.7 Ba–Si (3.45 Å), 9.7 Ba–Zn (3.45 Å) and 4.9 Ga–Si (2.53 Å) bonds per nm², for the two new faces together.", "The slab's two sides differ, so its energy and stress are their means, and any pair of numbers is in the order of the terminations.", "The slab is bare and stoichiometric. A learned potential (PET-OMat) chose its cut and starting positions, from which r²SCAN relaxed it, with its middle held. A reconstruction may have been missed, and no other thickness was tried."], "values": {"mean_surface_energy_J_per_m2": 0.95, "work_function_eV": [2.18, 2.22], "mean_tensile_surface_stress_averaged_over_directions_N_per_m": 1.5, "outer_atoms_move_out_from_slab_middle_A": [{"Ba": -0.14}, {"Ba": -0.09}]}, "structure": {"cell": {"a": 4.535, "b": 4.535, "c": 10.406}, "sites": [["Ba", "2a", 0, 0, 0], ["Zn", "2b", 0, 0.5, 0.2496], ["Ga", "2a", 0, 0, 0.3786], ["Ga", "2b", 0, 0.5, 0.75], ["Si", "2a", 0, 0, 0.6219]], "relaxed_in": "r²SCAN", "starting_structure": "a calculated one from the Alexandria database", "slab": {"atoms": 30, "thickness_A": 15.6, "surface_cell": {"a": 6.41, "b": 6.41, "gamma": 90.0}}}, "ground_state": {"method": "r²SCAN", "program": "dft", "energy_above_hull_meV_per_atom": 28, "magnetic_order": "none"}, "notes_on_the_results": {"notes": ["Another cut of this face gives 0.93 J/m², as the mean of its two sides."]}, "run_times": {"this_property": ["The learned potential PET-OMat, first guess at the structure, which DFT may not use (5 atoms): 13 s on 4 vCPUs (AMD EPYC).", "The learned potential PET-OMat, screening and relaxations of candidate slabs, 3 runs (at most 112 atoms): from 43 s (1 face) to 1.9 min (12 faces) on 16 vCPUs, summing to 3.6 min.", "r²SCAN relaxation in a fixed cell, 5 runs (cell with vacuum): from 38 s (20 atoms, 64 k-points, 5 steps) to 2.0 min (30 atoms, 36 k-points, 6 steps) on 16 vCPUs (Intel Xeon), summing to 8.1 min.", "r²SCAN single point, 9 runs: from 40 s (20 atoms, 144 k-points, cell with vacuum) to 2.6 min (30 atoms, 81 k-points, cell with vacuum) on 16 vCPUs (Intel Xeon), summing to 12 min.", "r²SCAN single point (5 atoms, 1,944 k-points): 2.7 min on 4 vCPUs (Intel Xeon).", "Together these used 6.6 vCPU-hours.", "These runs were for 5 cuts of its faces together."]}}